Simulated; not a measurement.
{"formula": "C12H12BrPS", "space_group": "P-1", "property": "Bader charges", "method": {"name": "r²SCAN+rVV10, with Bader's analysis of the density", "program": "our DFT code", "known_error": "In our tests on over 100 crystals, our DFT code's and VASP's mean charges of an element differed by 0.01 e in the median, and by about 0.3 e at most, in perchlorates, where our DFT code's match a calculation with all the electrons."}, "notes": ["Sites are numbered by element in the order of the structure's list, and are given only where an element's atoms differ by 0.05 e or more.", "A Bader charge is not an oxidation state: in a salt it's usually smaller, and in an alloy it also counts how the atoms share the space.", "Our own script averages the atoms' charges, and gives any maximum of the density on a bond between two like atoms of a non-metal or metalloid to those atoms.", "The remaining notes are on the crystal's structure and ground state.", "In a crystal of molecules, the gap in r²SCAN+rVV10 was typically 35 to 45% narrower than by G₀W₀ in our tests."], "values": {"mean_charges_e": {"C": -0.2, "H": 0.06, "P": 2.68, "S": -1.03, "Br": -0.04}, "charges_of_unlike_sites_e": {"C1": -0.03, "C2": -0.02, "C3": -0.03, "C4": -0.03, "C5": -0.03, "C6": -0.03, "C7": -0.03, "C8": -0.69, "C9": 0.03, "C10": -0.74, "C11": -0.04, "C12": -0.71, "H1": 0.07, "H2": 0.06, "H3": 0.06, "H4": 0.06, "H5": 0.05, "H6": 0.05, "H7": 0.04, "H8": 0.05, "H9": 0.07, "H10": 0.11, "H11": 0.05, "H12": 0.08}, "mean_basin_volumes_Å3": {"C": 11.4, "H": 6.6, "P": 7.0, "S": 36.5, "Br": 35.7}}, "structure": {"cell": {"a": 7.362, "b": 7.484, "c": 11.861, "alpha": 94.87, "beta": 98.17, "gamma": 110.43}, "sites": [["C", "2i", 0.0181, 0.2274, -0.0174], ["C", "2i", 0.0589, 0.6967, 0.933], ["C", "2i", 0.0653, 0.4236, 0.1641], ["C", "2i", 0.1538, 0.7823, 0.5369], ["C", "2i", 0.22, 0.2716, -0.005], ["C", "2i", 0.2381, 0.0704, 0.3694], ["C", "2i", 0.258, 0.7578, 0.4416], ["C", "2i", 0.2688, 0.4683, 0.1764], ["C", "2i", 0.3033, 0.904, 0.3608], ["C", "2i", 0.3186, 0.6096, 0.4205], ["C", "2i", 0.3459, 0.3922, 0.0919], ["C", "2i", 0.404, 0.8617, 0.2829], ["H", "2i", 0.0046, 0.4843, 0.2289], ["H", "2i", 0.0043, 0.7719, 0.5014], ["H", "2i", 0.0796, 0.8664, 0.0931], ["H", "2i", 0.077, 0.0193, 0.3455], ["H", "2i", 0.1457, 0.6725, 0.5928], ["H", "2i", 0.2776, 0.1456, 0.4576], ["H", "2i", 0.2162, 0.7276, 0.9444], ["H", "2i", 0.2273, 0.9248, 0.5884], ["H", "2i", 0.2794, 0.2131, 0.9288], ["H", "2i", 0.3018, 0.4942, 0.4722], ["H", "2i", 0.3022, 0.1719, 0.3122], ["H", "2i", 0.504, 0.4282, 0.103], ["P", "2i", 0.4358, 0.6355, 0.298], ["S", "2i", 0.2923, 0.3541, 0.6858], ["Br", "2i", 0.5031, 1.0066, 0.1696]], "relaxed_in": "r²SCAN+rVV10", "starting_structure": "a measured one from the Crystallography Open Database"}, "ground_state": {"method": "r²SCAN+rVV10", "program": "our DFT code", "energy_above_hull_meV_per_atom": 179, "magnetic_order": "none"}, "notes_on_the_results": {"notes": ["The remaining notes are on the crystal's structure and ground state.", "Its volume ends 6% smaller than in the measured structure from which it began. The calculation leaves out thermal and zero-point expansion."]}, "run_times": {"this_property": ["Our DFT code, r²SCAN+rVV10 single point with Bader charges (54 atoms, 75 k-points): 40 s on 16 vCPUs (AMD EPYC)."]}}